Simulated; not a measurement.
{"formula": "Mg2GeSe4", "space_group": "Pnma", "property": "relaxed structure and ground state", "method": {"name": "optB88-vdW", "program": "VASP 6.6.1", "in_general": "The crystal is relaxed with density functional theory in VASP, a plane-wave PAW code, using optB88-vdW, a nonlocal van der Waals functional, with spin. DFT starts from a learned potential's guess (PET-MAD or PET-OMat) where that lies near the starting structure, and from the starting structure too where the guess goes far. A few collinear magnetic orders are tried wherever a moment survives, and the relaxation keeps the starting symmetry unless such an order lowers it. All this is at 0 K, for perfectly ordered crystals, without zero-point energy, spin–orbit coupling or a Hubbard U. VASP gives the energies, forces and stresses, and our own optimiser moves the atoms and the cell, with the stress corrected for the finite cutoff."}, "structure": {"cell": {"a": 13.55, "b": 7.879, "c": 6.383}, "sites": [["Mg", "4a", 0, 0, 0], ["Mg", "4c", 0.2304, 0.25, 0.4966], ["Ge", "4c", 0.4116, 0.25, 0.912], ["Se", "4c", 0.0724, 0.25, 0.7503], ["Se", "4c", 0.407, 0.25, 0.2828], ["Se", "8d", 0.1689, 0.5135, 0.2433]], "relaxed_in": "optB88-vdW", "starting_structure": "a calculated one from the Materials Project", "before_relaxation": {"space_group": "Pnma", "cell": {"a": 13.5, "b": 7.854, "c": 6.338}, "sites": [["Mg", "4a", 0, 0, 0], ["Mg", "4c", 0.2308, 0.25, 0.4973], ["Ge", "4c", 0.4114, 0.25, 0.9104], ["Se", "4c", 0.0708, 0.25, 0.7481], ["Se", "4c", 0.4071, 0.25, 0.2784], ["Se", "8d", 0.1681, 0.5156, 0.245]]}}, "values": {"volume_Å3_per_atom": 24.34, "density_g_per_cm3": 4.26, "formation_energy_eV_per_atom": -0.888, "band_gap_eV": 1.27, "least_direct_gap_eV": 1.42, "magnetic_order": "none"}, "notes_on_the_results": {"notes": ["Relaxed Mg₂GeSe₄: space group Pnma, 28 atoms in the primitive cell, 24.34 Å³ per atom, 4.26 g/cm³", "Neighbours: Mg1 has 6 Se (4 at 2.72 and 2 at 2.77 Å) [MgSe₆ octahedron, angles 83 to 97°]. Mg2 has 6 Se (1 at 2.68, 3 at 2.76 and 2 at 2.80 Å) [MgSe₆ octahedron, angles 82 to 98°]. Ge has 4 Se (1 at 2.37 and 3 at 2.41 Å) [GeSe₄ tetrahedron, angles 101 to 117°]. Se1 has 1 Ge at 2.41 Å and 3 Mg (1 at 2.68 and 2 at 2.72 Å). Se2 has 1 Ge at 2.37 Å and 3 Mg (2 at 2.72 and 1 at 2.76 Å). Se3 has 1 Ge at 2.41 Å and 3 Mg (1 at 2.76, 1 at 2.77 and 1 at 2.80 Å). The shortest Mg–Ge distance is 3.50 Å and Mg–Mg 3.94 Å.", "Formation energy: −0.888 eV per atom, from hcp Mg (space group P6_3/mmc), Ge (space group Fd-3m) and trigonal Se (space group P3_121).", "Magnetism: no moments survive from a start with parallel spins.", "Band gap (optB88-vdW): 1.27 eV, indirect, from Γ to a point near k = (0, 0, 0.33). The least direct gap is 1.42 eV, at a point near k = (0, 0, 0.31). Here k is in the reciprocal axes of the conventional cell."]}, "run_times": {"this_calculation": ["The learned potential PET-MAD, first guess at the structure, which DFT may not use (28 atoms): 11 s on 4 vCPUs (Intel Xeon).", "VASP, optB88-vdW single point, 2 runs (28 atoms): 2.0 min (8 k-points, spin-polarised, light settings) and 3.3 min (36 k-points) on 32 vCPUs (AMD EPYC).", "The learned potential PET-OMat, finite-difference Hessian to precondition DFT's relaxation (28 atoms): 10 s on 4 vCPUs (AMD EPYC).", "VASP, optB88-vdW relaxation (28 atoms, 8 k-points, 3 steps): 4.6 min on 32 vCPUs (AMD EPYC).", "VASP, optB88-vdW single point with band energies (28 atoms, 18 k-points, bands at 60 k-points): 5.7 min on 32 vCPUs (AMD EPYC).", "Together these used 8.4 vCPU-hours."]}}